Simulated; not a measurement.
{"formula": "Ti2GeSi", "space_group": "Amm2", "property": "pair of antisites", "of": {"defect": "Ge and Si on each other's sites", "charge": 0}, "method": {"name": "r²SCAN supercell, relaxed in a fixed cell", "program": "dft", "known_error": "It wasn't checked against measurement; in our tests larger cells changed it by up to 0.52 eV, and may change it by more where the two atoms aren't neighbours or leave their sites."}, "notes": ["Two nearby atoms of unlike elements, from among Ge, Si and Ti, were exchanged in a supercell of 48 atoms that repeats every 9.5 Å, and all atoms were relaxed in the fixed cell.", "An element's sites are numbered in the order in which the structure lists them."], "caution": "Some of these results are doubtful; see the notes after them.", "structure": {"cell": {"a": 3.633, "b": 3.563, "c": 9.473}, "sites": [["Ti", "2a", 0, 0, 0], ["Ti", "2b", 0.5, 0, 0.2858], ["Ge", "2a", 0, 0, 0.7285], ["Si", "2b", 0.5, 0, 0.5533]], "relaxed_in": "r²SCAN", "starting_structure": "a calculated one from the Alexandria database"}, "values": {"energy_to_exchange_two_nearby_atoms_eV": -0.04}, "ground_state": {"method": "r²SCAN", "program": "dft", "energy_above_hull_meV_per_atom": 34, "magnetic_order": "none"}, "notes_on_the_results": {"notes": ["The cheapest pair is Ge–Si (2.46 Å), whose exchange takes −0.04 eV. Since that is below zero, the crystal is lower with some atoms exchanged than in this order.", "The mean distance to the atoms that were nearest to each site goes from 2.56 to 2.53 Å with Si on Ge's site (5 Ti, 1 Ge and 1 Si, which end at 2.40 to 2.59 Å) and from 2.55 to 2.57 Å with Ge on Si's site (5 Ti, 1 Si and 1 Ge, which end at 2.46 to 2.63 Å).", "A learned potential (PET-OMat) gave DFT its first guess, and found no other low minimum by pushing the atoms around this pair, leaving aside any in which it goes back. Further pairs were relaxed only with that potential, which puts Si–Ti1 (2.59 Å), Si–Ti2 (2.53 Å), Ge–Ti2 (2.60 Å) and 3 more higher, though it can misrank them."]}, "run_times": {"this_property": ["The learned potential PET-OMat, relaxations of a supercell with an antisite pair (48 atoms, 7 defect positions): 24 s on 16 vCPUs (Intel Xeon).", "r²SCAN relaxation in a fixed cell, 2 runs (48 atoms, 3×3×3 k-mesh, 4 steps): 34 to 37 s each on 16 vCPUs (AMD EPYC).", "r²SCAN single point, 3 runs (48 atoms): from 51 s (3×3×3 k-mesh, spin-polarised) to 1.7 min (192 k-points) on 16 vCPUs (AMD EPYC), summing to 3.5 min.", "r²SCAN single point, 2 runs (4 atoms): 7 s (324 k-points) and 17 s (2,304 k-points) on 4 vCPUs (AMD EPYC).", "Together these used 82 vCPU-minutes.", "Its runs, timed or not, include those on the perfect crystal."]}}